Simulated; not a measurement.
{"property": "adsorption energy", "adsorbate": "pyridine", "adsorbate_name": "pyridine", "adsorbate_formula": "C5H5N", "surface": "bare Cu(110)", "series": ["Adsorption of pyridine on bare Cu, changing the face"], "definition": "The energy of the slab with one adsorbate, less those of the relaxed clean slab and the free adsorbate, so that a negative one means binding. It has no zero-point, thermal or spin–orbit term.", "method": "Plane-wave PAW DFT, with a dipole correction and Gaussian smearing of 0.2 eV, extrapolated to none. r²SCAN+rVV10 relaxed the slabs at a cutoff of 570 eV with a shifted 2×2 mesh, and their energies are single points with a shifted 4×4 mesh. rev-vdW-DF2 and vdW-DF2 each relaxed the lowest structure and its references again, with no search of its own (so a looser form may be lower in it) and with the slab scaled to its own lattice, at 510 eV (570 for vdW-DF2). The free adsorbate is in a box, at Γ with 0.01 eV of smearing, relaxed from a conformer that the learned potential OrbMol chose. The DFT code's cutoffs are the middle of a smooth edge, and its single points have its search for lower electronic states. The slab's runs have no spin.", "slab": "The slab was cut from the bulk crystal, with 6 atomic layers. The lowest 2 are held at the bulk's places. Its cell has 72 Cu, and one adsorbate on one side, which is 0.93 per nm².", "search": "The learned potential PET-MAD with D3 and another learned potential proposed poses from 240 starts and 64 further moves. DFT took a few steps in 10 trials, and went on to relax 4. The search was for the whole molecule, and didn't look for its reactions, whose products may lie much lower. Starts were put in contact, so a barrier may lie between the gas and a structure here.", "known_errors": "Against 16 measured energies of NH₃ and small organic molecules on Cu, Ag, Au and Pt, r²SCAN+rVV10 failed our check. It missed them by 0.22 eV on average (31% of their mean), always binding too strongly, and changes between like cases by 0.22 eV (42%). The other methods' errors in the energies were 11% in rev-vdW-DF2, 34% in vdW-DF2 and 55% in RPBE (4 cases). Against the RPA on its own structures, on Cu, Ru, Mo and TiN, r²SCAN+rVV10 bound molecules more strongly by 0.42 eV on average (44%, in 38 cases), and atoms and radicals by 0.45 eV (12%, in 17). rev-vdW-DF2 did so by 21% and 13%. In 70 random cases, two searches that were at least as thorough as this one differed by over 0.05 eV in five (by up to 1.2 eV, or about 50%), and in a sixth only one of them found a minimum with the molecule whole. So a lower structure is missed in a few per cent or more. In 25 cases, 1.3 to 2 times the area moved the energy by 0.02 eV on average (1%), and 0.19 at most. On ten metallic faces two more held layers moved CO's and O's energies by 0.06 eV on average (2%), and by 0.13 at most.", "adsorption_energy_eV": {"r²SCAN+rVV10": -1.4, "rev-vdW-DF2": -1.0, "vdW-DF2": -0.88}, "agreement": "The 3 functionals agree on the sign. They span 0.52 eV, or 37% of r²SCAN+rVV10's value.", "log10_of_the_desorption_rate_per_s": {"about": "Only an estimate, which takes the binding energy for the barrier. Its prefactor of 1e16 per second is assumed, and could be off by two or three powers of ten. Each 0.1 eV of error in the energy is about another, and r²SCAN+rVV10 mostly binds too strongly, so the true rate is probably higher, and may lie outside the range. A reaction may come first.", "150 °C": {"r²SCAN+rVV10": -1, "range_over_the_functionals": [-1, 6]}, "300 °C": {"r²SCAN+rVV10": 4, "range_over_the_functionals": [4, 8]}}, "in_r²SCAN+rVV10": {"geometry": {"about": "A bond here is a distance within 0.4 Å of the sum of two covalent radii, or 0.3 Å with H.", "binding": "Its N is bonded to 1 Cu of the surface; 5 of its C are each bonded to 1 Cu of the surface.", "bonds_to_the_surface": {"adsorbate N (which had bonds to 2 C) to surface Cu": {"ang": [2.02], "bond_index_ICOBI": [0.22]}, "adsorbate C (which had bonds to 2 C and 1 H) to surface Cu": {"ang": [2.17, 2.19, 2.46], "bond_index_ICOBI": [0.16, 0.17, 0.08]}, "adsorbate C (which had bonds to 1 C, 1 H and 1 N) to surface Cu": {"ang": [2.26, 2.35], "bond_index_ICOBI": [0.15, 0.11]}}, "height_of_its_lowest_N_over_the_outermost_Cu_ang": 1.81, "its_most_changed_bonds_free_and_adsorbed_ang": {"C–C": [[1.388, 1.432], [1.389, 1.408], [1.388, 1.404], [1.389, 1.403]], "C–N": [[1.334, 1.368], [1.334, 1.36]]}, "largest_move_in_the_slab_but_for_H_ang": {"Cu": 0.13}, "shortest_distance_to_its_periodic_images_ang": 5.18}, "parts_of_the_energy_eV": {"straining_the_slab": 0.15, "straining_the_adsorbate": 0.29, "between_its_periodic_images_without_the_slab": 0.0, "joining_the_two_in_those_shapes": -1.84}, "rVV10's_term_within_the_whole_eV": -0.56, "bader_charges_e": {"net_on_the_adsorbate's_atoms": -0.31, "at_its_closest_bonds_before_and_after": {"adsorbate N (which had bonds to 2 C)": [-1.24, -1.22], "adsorbate C (which had bonds to 1 C, 1 H and 1 N)": [0.58, 0.39], "adsorbate C (which had bonds to 2 C and 1 H)": [-0.02, -0.1], "surface Cu": [-0.01, 0.22]}}, "dipole_of_the_free_adsorbate_debye": 2.27, "work_function_clean_and_covered_eV": [4.53, 3.78], "d_band_centre_of_the_clean_site_from_the_fermi_level_eV": {"Cu": -2.44}, "other_relaxed_structures": [{"binding": "Its N is bonded to 1 Cu of the surface.", "closest_bonds": ["adsorbate N (which had bonds to 2 C) to surface Cu, 1.98 Å"], "energy_from_the_same_zero_eV": -1.3}], "structure": {"about": "In Å, from the slab's nearest atom, with z along the outward normal.", "cell_ang": [[10.07, 0.0, 0.0], [0.0, 10.681, 0.0], [0.0, 0.0, 27.0]], "adsorbate": ["C 1.98 3.39 2.06", "C 0.55 3.40 2.02", "C -0.13 2.18 1.84", "N 0.50 0.98 1.69", "C 1.87 0.97 1.81", "C 2.63 2.14 2.00", "H 2.52 4.28 2.36", "H 0.00 4.28 2.31", "H -1.21 2.13 1.89", "H 2.32 -0.01 1.99", "H 3.69 2.06 2.17"], "nearest_atoms_of_the_slab": ["Cu 0.00 0.00 0.00", "Cu 2.55 0.04 -0.13", "Cu 0.01 3.52 -0.08", "Cu 2.56 3.49 -0.05", "Cu -2.52 3.56 -0.16", "Cu 5.08 3.55 -0.15", "Cu -1.25 1.76 -1.30", "Cu -2.53 -0.03 -0.15", "Cu 1.27 1.76 -1.39", "Cu 5.06 -0.02 -0.15", "Cu 3.82 1.77 -1.32", "Cu 0.02 7.11 -0.13", "Cu 2.53 7.12 -0.13", "Cu 1.27 -1.77 -1.25", "Cu 1.28 5.32 -1.25"]}}, "as_the_other_functionals_relaxed_it": {"rev-vdW-DF2": {"lattice_longer_by_percent": 1.3, "binding": "Its N is bonded to 1 Cu of the surface; 4 of its C are each bonded to 1 Cu of the surface.", "bond_from_its_N_to_Cu_ang": 2.04}, "vdW-DF2": {"lattice_longer_by_percent": 5.4, "binding": "Its N is bonded to 1 Cu of the surface.", "bond_from_its_N_to_Cu_ang": 2.08}}, "orbital_levels_from_the_vacuum_eV": {"about": "An empty level within 1.2 eV of the vacuum is left out.", "r²SCAN+rVV10": {"free_adsorbate": {"highest_filled": -6.22, "lowest_empty": -1.66}}}, "runs_below": "They are those on the slab with its adsorbate, and any that ran out of memory. The references' had like inputs, and are left out with their warnings. The first steps were stopped after six on purpose, which the DFT code can call a failure.", "run_times": ["relaxations with a learned potential, and not DFT (83 atoms): 31 s on one shared H100.", "search for poses with the learned potential PET-MAD-S 1.6.0 and D3 (83 atoms): 1,212 s on 16 vCPUs (Intel Xeon).", "r²SCAN+rVV10 first steps from several poses in the DFT code, 3 runs (83 atoms): 526 to 2,045 s each on 8 vCPUs (AMD EPYC, Intel Xeon).", "r²SCAN+rVV10 relaxation, 4 runs (83 atoms): 213 to 716 s each on 8 vCPUs (AMD EPYC, Intel Xeon).", "r²SCAN+rVV10 single point, 2 runs (83 atoms): 362 to 651 s each on 16 vCPUs (AMD EPYC, Intel Xeon).", "rev-vdW-DF2 relaxation (83 atoms): 653 s on 8 vCPUs (Intel Xeon).", "rev-vdW-DF2 single point (83 atoms): 179 s on 16 vCPUs (Intel Xeon).", "vdW-DF2 relaxation (83 atoms): 1,560 s on 8 vCPUs (Intel Xeon).", "vdW-DF2 single point (83 atoms): 98 s on 16 vCPUs (AMD EPYC)."]}